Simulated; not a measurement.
{"formula": "CuC3N3H4Br", "space_group": "P-1", "property": "refractive index and optical absorption", "method": {"name": "r²SCAN+rVV10 by independent particles, moved to HSE06's gap, without excitons, local fields, phonons or spin–orbit coupling", "program": "dft", "known_error": "In our tests on 54 crystals with direct gaps over 1.2 eV, it missed the refractive index measured below the gap by 3% on average, while Abbe numbers were about a quarter too high, and absorption near the edge was often only half the measured."}, "notes": ["Local fields would lower the index and the absorption most for light polarised perpendicular to its layers. In our tests on four layered semiconductors, that index less the one within the layers was 0.2 to 0.6 too high, so a large birefringence may be half the real one, and a small one many times too small or of the wrong sign.", "The onsets share the error of HSE06's gap. In our tests on 80 compounds of Cu or Ag, HSE06 missed the measured gap by 0.35 eV on average, and was usually too narrow.", "Coordinates of k are in the reciprocal axes of the conventional cell.", "The remaining notes are on the crystal's structure and ground state.", "r²SCAN binds monovalent Cu in halides too weakly against divalent Cu and the metal, by 0.3 to 0.5 eV for each Cu atom in our tests against measurement. So it makes the real CuCl, CuBr and CuI unstable, and halides with less Cu too stable.", "r²SCAN+rVV10 puts Cu's and Ag's filled d levels too high, so such a compound's gap is typically 0.6 to 1.1 eV too narrow, and can close."], "structure": {"cell": {"a": 6.063, "b": 6.665, "c": 7.411, "alpha": 83.05, "beta": 71.29, "gamma": 86.72}, "sites": [["Cu", "2i", 0.0165, 0.2598, 0.4766], ["C", "2i", 0.2836, 0.8064, 0.7632], ["C", "2i", 0.3447, 0.1275, 0.6948], ["C", "2i", 0.4446, 0.0528, 0.0899], ["N", "2i", 0.1667, 0.8753, 0.6461], ["N", "2i", 0.2047, 0.0816, 0.6033], ["N", "2i", 0.3982, 0.9595, 0.7964], ["H", "2i", 0.291, 0.6523, 0.8252], ["H", "2i", 0.282, 0.9807, 0.1777], ["H", "2i", 0.4135, 0.2749, 0.6895], ["H", "2i", 0.4101, 0.2125, 0.0547], ["Br", "2i", 0.2244, 0.5438, 0.2511]], "relaxed_in": "r²SCAN+rVV10", "starting_structure": "a measured one from the Crystallography Open Database"}, "values": {"refractive_index_at_long_wavelengths": 1.8, "electronic_permittivity": 3.25, "refractive_index_at_589_nm": 1.84, "refractive_index_at_589_nm_by_polarisation": {"at 54° from a": 1.7, "nearly perpendicular to the ac plane": 1.87, "at 34° from c": 1.95}, "birefringence_at_long_wavelengths": 0.225, "birefringence_at_589_nm": 0.25, "abbe_number": 25, "onset_of_direct_absorption_at_1_per_μm_eV": 3.97, "onset_above_band_gap_eV": 0.09, "onset_of_direct_absorption_at_10_per_μm_eV": 4.33, "direct_absorption_at_589_nm_per_μm": 0, "efficiency_of_an_ideal_solar_cell_0.5_μm_thick_by_direct_absorption_percent": 0.0}, "ground_state": {"method": "r²SCAN+rVV10", "program": "dft", "energy_above_hull_meV_per_atom": 232, "magnetic_order": "none"}, "notes_on_the_results": {"notes": ["Every transition is moved up by 1.39 eV, which makes the least direct gap 3.94 eV, as in HSE06. The band gap in HSE06 is 3.88 eV, and without phonons nothing is absorbed between the two.", "The transition across r²SCAN+rVV10's least direct gap, at a point near k = (0.46, −0.34, 0.49), is weak: its Kane energy 2|p|²/m is 0.02 eV, as a mean over polarisations. No transition at that point up to 3.0 eV higher has a mean Kane energy of 1 eV.", "Some polarisation reaches 1 per μm at 3.94 eV, and at 4.04 eV all of them do, a spread of 0.10 eV. The first polarisation lies at 45° from a and the last at 42° from b, 63° apart.", "Up to 11 eV, the mean ε₂, smoothed, has peaks of 2.1 at 5.0 eV and 5.4 at 8.1 eV."]}, "run_times": {"this_property": ["HSE06 single point with band energies (24 atoms, 36 k-points, bands at 8 k-points): 40 s on 16 vCPUs (AMD EPYC).", "r²SCAN+rVV10 single point with independent-particle optics, 2 runs (24 atoms, 72 k-points): 16 s (1 k-point for the optics, 36 empty bands) and 2.8 min (65 empty bands) on 16 vCPUs (AMD EPYC).", "Together these used 59 vCPU-minutes."]}}